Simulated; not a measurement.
{"formula": "FeOF", "space_group": "Pmc2_1", "property": "refractive index and optical absorption", "method": {"name": "r²SCAN+U by independent particles, moved to HSE06's gap, without excitons, local fields, phonons or spin–orbit coupling", "program": "dft", "known_error": "We have no test on magnets, and in our tests on 54 other crystals with direct gaps over 1.2 eV, it missed the refractive index measured below the gap by 3% on average."}, "notes": ["In a magnet one shift for all transitions is crude, and those within an ion's own shell, which colour many such crystals, are missing.", "The onsets share the error of HSE06's gap. In our tests on 44 magnetic insulators of 3d metals, HSE06 missed the measured gap, mostly an edge of absorption, by 0.7 eV on average, and was usually too wide.", "Coordinates of k are in the reciprocal axes of the conventional cell.", "The remaining notes are on the crystal's structure and ground state.", "In our tests on oxides, the gap in r²SCAN with a U missed measured ones by 0.5 eV on average, and was about as often too wide as too narrow.", "r²SCAN+U can choose the wrong magnetic order, or give one to a crystal that really has none."], "values": {"refractive_index_at_long_wavelengths": 1.99, "electronic_permittivity": 3.95, "refractive_index_at_589_nm": 2.07, "refractive_index_at_589_nm_by_polarisation": {"along a": 2.14, "along b": 2.03, "along c": 2.03}, "birefringence_at_long_wavelengths": 0.1, "birefringence_at_589_nm": 0.115, "abbe_number": 15, "onset_of_direct_absorption_at_1_per_μm_eV": 3.93, "onset_above_band_gap_eV": 0.17, "onset_of_direct_absorption_at_10_per_μm_eV": 4.04, "direct_absorption_at_589_nm_per_μm": 0, "efficiency_of_an_ideal_solar_cell_0.5_μm_thick_by_direct_absorption_percent": 0.1}, "structure": {"cell": {"a": 3.041, "b": 6.584, "c": 6.584}, "sites": [["Fe", "2a", 0, 0.2271, 0], ["Fe", "2b", 0.5, 0.2363, 0.4586], ["O", "2a", 0, 0.2605, 0.2834], ["O", "2b", 0.5, 0.0492, 0.9812], ["F", "2a", 0, 0.2625, 0.6806], ["F", "2b", 0.5, 0.4458, 0.9796]], "relaxed_in": "r²SCAN+U (U = 2.5 eV on Fe)", "starting_structure": "a calculated one from the Materials Project"}, "ground_state": {"method": "r²SCAN+U", "program": "dft", "energy_above_hull_meV_per_atom": 4, "magnetic_order": "ferrimagnetic"}, "notes_on_the_results": {"notes": ["Every transition is moved up by 1.07 eV, which makes the least direct gap 3.87 eV, as in HSE06. The band gap in HSE06 is 3.76 eV, and without phonons nothing is absorbed between the two.", "The transition across r²SCAN+U's least direct gap, at a point near k = (0.19, 0.5, 0.01), is weak: its Kane energy 2|p|²/m is 0.11 eV, as a mean over polarisations (0.01 along a, 0.15 along b and 0.17 along c). That is summed over the 2 transitions within about 0.03 eV of the lowest. The first transition at that point whose mean Kane energy is 1 eV or more lies 1.82 eV higher.", "The polarisations' onsets lie close together: their spread, from where one reaches 1 per μm to where all do, is 0.08 eV.", "Up to 11 eV, the mean ε₂, smoothed by 0.1 eV, has peaks of 5.6 at 4.7 eV and 5.0 at 7.7 eV.", "The remaining notes are on the crystal's structure and ground state.", "Its opposed Fe moments are equal, as in an antiferromagnet, and it counts as ferrimagnetic only because no symmetry relates their sites."]}, "run_times": {"this_property": ["HSE06 single point with band energies (12 atoms, 72 k-points, bands at 10 k-points, spin-polarised): 42 s on 16 vCPUs (AMD EPYC).", "r²SCAN+U single point with independent-particle optics (12 atoms, 300 k-points, 150-point k-mesh for the optics, 110 bands, k·p interpolation between the k-points, spin-polarised): 2.0 min on 4 vCPUs (AMD EPYC).", "r²SCAN+U single point with independent-particle optics (12 atoms, 300 k-points, 1 k-point for the optics, 39 empty bands, spin-polarised): 2.3 min on 4 vCPUs (AMD EPYC).", "Together these used 29 vCPU-minutes."]}}